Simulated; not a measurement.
{"subject": "Diffusion of In in place of Al, with one Al vacancy, along the (112)[1-10] symmetric tilt boundary of CuAl2 (θ phase)", "series": ["Vacancies, alone or with a guest, diffusing along the (112)[1-10] symmetric tilt boundary of CuAl2 (θ phase), in which the moving element changes", "Diffusion of In in place of Al, with one Al vacancy, along grain boundaries of CuAl2 (θ phase), in which the boundary changes"], "method": "Plane-wave PAW r²SCAN, at a cutoff of 450 eV, with no spin–orbit coupling, zero-point energy, tunnelling or entropy. The periodic cell has 138 sites and one defect, 9.8 Å from its images. Its size is fixed, as are the atoms at its second boundary, 12.1 Å away. The perfect crystal's cell has 96 sites, and meshes that are about as dense. A learned potential proposed the defect's forms and the hops between them, some of several atoms at once, within about 4.5 Å of the boundary. An optimiser of ours then relaxed on r²SCAN's forces the forms that might be lowest, and the forms and saddles of the lowest routes, aiming at 0.03 eV/Å, on 6 k-points and with a Gaussian smearing of 0.25 eV. Those runs had no spin. It passed by those of the host's hops that the potential, corrected by the case's DFT results, put about 0.3 eV or more under their route's top. For some lesser hop it found only a path that stays under the route's top, and no saddle. Hops in which atoms pass from site to site in a ring round the cell, or that take an antisite about half its width from the rest of the defect, were left out. Each relaxed hop was traced from end to end, in steps that move no atom by more than about 1 Å, so a short one may have no points but its ends and its top. No frequencies were calculated. Each energy is a single point on 31 k-points, with a search for lower electronic states, extrapolated from a smearing of 0.15 eV. There the program solves a few k-points and interpolates to the rest, and the search's trials take a coarser mesh. The other methods are such single points on r²SCAN's deciding structures, on 31 k-points, scaled to their own volume of CuAl2: PBEsol (360 eV, lengths × 1.0011) and RPBE (360 eV, lengths × 1.0199). Lengths, charges and moments are r²SCAN's. A route is a chain of hops that carries In on without end, at least partly along the named direction, and its migration barrier is its highest point over that defect's lowest form. A guest and its vacancy or extra atom travel together, within about half the cell's width, so routes on which they part are left out. Of the host's atoms only Al was sent from site to site, so forms and routes with antisites weren't sought, though any that turned up count. They could raise or lower the barrier. Each migration barrier counts from the lowest state in its own cell, so where the boundary binds the mover it can have a higher one than the crystal and still carry more.", "known_errors": "In random cases without a gap, a second search, twice as hard and on another potential, changed the easiest direction's value by 0.03 eV on average (2% of the mean value), and by over 0.1 eV in 4 of 32, and the other direction's by 0.02 eV on average (1% of the mean value), and by over 0.1 eV in 3 of 32. In tests, mostly of metals' grain boundaries, a new search in a cell of about twice the area changed the easiest direction's value by 0.15 eV on average (8% of the mean value), and by over 0.1 eV in 7 of 12, and the other direction's by 0.13 eV on average (6% of the mean value), and by over 0.1 eV in 3 of 11. One ordered boundary or interface at 0 K isn't a real one, which is more disordered and has many routes. ", "lab_check": "Too few measurements could be compared to pass or fail our migration barriers in conducting compounds. The mean error of r²SCAN was 1.56 eV for 3 loosely measured activation energies of guests in films of TiN (205% of their size, with all of ours too high). Such measurements disagree widely, and a film may have open gaps between its grains.", "clean_boundary": {"method": "r²SCAN", "crystal": "θ phase", "disorientation_deg": 59.03, "energy_J_m2": 0.232, "excess_volume_A": 0.06, "roomiest_hole_radius_A": 2.33, "roomiest_hole_radius_in_the_bulk_A": 1.85, "repeat_in_coincidence_cells": 2, "found_by": "A search of 14,672 trials on interatomic potentials, ranked by the learned PET-MAD, varied the grains' slide, the boundary's number of atoms and its repeat, at the crystal's composition. r²SCAN relaxed the lowest candidates, and this is the lowest of those that ended soundly, or the simplest that ties with it."}, "doubts": ["At the boundary a lone Al vacancy's lowest form has antisites in r²SCAN. Those weren't sought systematically beside the guest, so the pair may be only metastable, and its values don't compare with that vacancy's."], "in_the_perfect_crystal": [{"defect": "In in place of Al, with one Al vacancy", "searched": {"PET-MAD": {"starts": 122, "forms": 23, "paths": 76}, "r²SCAN": {"forms": 4, "paths": 2, "further_tops_looked_at": 4}}, "forms": [{"form": "A", "In": {"neighbours_A": {"Cu": [2.73, 2.74, 2.74, 2.74], "Al": [2.97, 2.97, 2.97, 2.97, 3.11, 3.12, 3.15, 3.15]}, "next_atom_beyond_those_A": 3.59, "Voronoi_volume_A3": 19.7, "from_the_nearest_Al_site_A": 0.43, "Bader_charge_e": 0.18}, "emptiest_Al_site_before_it_was_emptied": {"neighbours_A": {"Cu": [2.56, 2.56, 2.56, 2.56], "Al": [2.7, 2.85, 2.85, 3.07, 3.07, 3.07, 3.07, 3.19, 3.19, 3.19, 3.19]}, "next_atom_beyond_those_A": 4.24, "Voronoi_volume_A3": 15.6}, "nearest_atom_to_that_site_now_A": 2.27, "In_to_that_A": 2.27, "over_the_lowest_form_eV": {"r²SCAN": 0.0}}, {"form": "B", "In": {"neighbours_A": {"Cu": [2.63, 2.66, 2.67, 2.71], "Al": [2.74, 2.94, 3.03, 3.05, 3.11, 3.11, 3.12, 3.24, 3.35, 3.38]}, "next_atom_beyond_those_A": 4.09, "Voronoi_volume_A3": 17.9, "from_the_nearest_Al_site_A": 0.2, "Bader_charge_e": -0.13}, "emptiest_Al_site_before_it_was_emptied": {"neighbours_A": {"Cu": [2.56, 2.56, 2.56, 2.56], "Al": [2.7, 2.85, 2.85, 3.07, 3.07, 3.07, 3.07, 3.19, 3.19, 3.19, 3.19]}, "next_atom_beyond_those_A": 4.24, "Voronoi_volume_A3": 15.6}, "nearest_atom_to_that_site_now_A": 2.58, "In_to_that_A": 2.9, "over_the_lowest_form_eV": {"r²SCAN": 0.19}}, {"form": "C", "In": {"neighbours_A": {"Cu": [2.62, 2.62, 2.69, 2.69], "Al": [2.79, 2.99, 3.0, 3.0, 3.0, 3.1, 3.1, 3.24, 3.31, 3.37]}, "next_atom_beyond_those_A": 4.14, "Voronoi_volume_A3": 17.3, "from_the_nearest_Al_site_A": 0.15, "Bader_charge_e": -0.09}, "emptiest_Al_site_before_it_was_emptied": {"neighbours_A": {"Cu": [2.56, 2.56, 2.56, 2.56], "Al": [2.7, 2.85, 2.85, 3.07, 3.07, 3.07, 3.07, 3.19, 3.19, 3.19, 3.19]}, "next_atom_beyond_those_A": 4.24, "Voronoi_volume_A3": 15.6}, "nearest_atom_to_that_site_now_A": 2.59, "In_to_that_A": 3.06, "over_the_lowest_form_eV": {"r²SCAN": 0.25}}], "main_hops": [{"hop": 1, "between_forms": ["B", "C"], "atoms_that_move_A": [["Al", 2.77]], "Al_at_the_top": {"neighbours_A": {"Cu": [2.32, 2.36]}, "next_atom_beyond_those_A": 2.68, "Voronoi_volume_A3": 19.3, "Bader_charge_e": 1.2}, "top_over_its_two_ends_eV": {"r²SCAN": [0.68, 0.62]}, "top_over_the_lowest_form_eV": {"r²SCAN": 0.87}}, {"hop": 2, "between_forms": ["B", "B"], "atoms_that_move_A": [["In", 2.72]], "In_at_the_top": {"neighbours_A": {"Cu": [2.48, 3.06, 3.06, 3.24, 3.25], "Al": [2.71, 2.71, 2.84, 2.85]}, "next_atom_beyond_those_A": 3.74, "Voronoi_volume_A3": 21.2}, "top_over_its_two_ends_eV": {"r²SCAN": [0.69, 0.69]}, "top_over_the_lowest_form_eV": {"r²SCAN": 0.88}}], "lowest_route_in_any_direction": {"hops_in_a_repeat": 6, "repeat_A": 4.8, "highest_hop": 2, "migration_barrier_eV": {"r²SCAN": 0.88, "PBEsol": 0.89, "RPBE": 0.84}}}], "at_the_boundary": [{"defect": "In in place of Al, with one Al vacancy", "searched": {"PET-MAD": {"starts": 732, "forms": 393, "paths": 493}, "r²SCAN": {"forms": 31, "paths": 23, "further_tops_looked_at": 19}}, "forms": [{"form": "A", "In": {"height_A": 0.99, "neighbours_A": {"Cu": [2.68, 2.82, 2.93], "Al": [2.87, 2.99, 3.03, 3.11, 3.16, 3.22, 3.22, 3.26, 3.34, 3.34, 3.42]}, "next_atom_beyond_those_A": 3.63, "Voronoi_volume_A3": 20.2, "from_the_nearest_Al_site_A": 0.28}, "emptiest_Al_site_before_it_was_emptied": {"height_A": 0.22, "neighbours_A": {"Cu": [2.43, 2.46, 2.49], "Al": [2.66, 2.68, 2.82, 2.92, 2.94, 2.96, 2.99, 3.01, 3.06]}, "next_atom_beyond_those_A": 3.76, "Voronoi_volume_A3": 14.9}, "nearest_atom_to_that_site_now_A": 1.67, "In_to_that_A": 2.43, "host_atoms_well_off_their_sites": 1, "over_the_lowest_form_eV": {"r²SCAN": 0.0}}, {"form": "B", "In": {"height_A": 0.87, "neighbours_A": {"Cu": [2.59, 2.78, 2.83], "Al": [2.72, 2.97, 3.05, 3.08, 3.09, 3.11, 3.22, 3.25]}, "next_atom_beyond_those_A": 3.43, "Voronoi_volume_A3": 19.5, "from_the_nearest_Al_site_A": 0.21}, "emptiest_Al_site_before_it_was_emptied": {"height_A": 1.79, "neighbours_A": {"Cu": [2.46, 2.5, 2.66], "Al": [2.61, 2.75, 2.75, 2.82, 2.95, 2.98]}, "next_atom_beyond_those_A": 3.15, "Voronoi_volume_A3": 15.9}, "nearest_atom_to_that_site_now_A": 2.31, "In_to_that_A": 2.94, "over_the_lowest_form_eV": {"r²SCAN": 0.52}}, {"form": "C", "In": {"height_A": 0.07, "neighbours_A": {"Cu": [2.67, 2.68, 2.69], "Al": [2.76, 2.78, 2.91, 2.93, 2.97, 3.26, 3.32]}, "next_atom_beyond_those_A": 3.51, "Voronoi_volume_A3": 19.4, "from_the_nearest_Al_site_A": 0.55}, "emptiest_Al_site_before_it_was_emptied": {"height_A": 1.06, "neighbours_A": {"Cu": [2.47, 2.58, 2.59], "Al": [2.76, 2.78, 2.88, 2.92, 3.0, 3.03, 3.06, 3.11, 3.13, 3.15]}, "next_atom_beyond_those_A": 3.18, "Voronoi_volume_A3": 15.9}, "nearest_atom_to_that_site_now_A": 2.45, "In_to_that_A": 2.45, "over_the_lowest_form_eV": {"r²SCAN": 0.64}}, {"form": "D", "In": {"height_A": 0.54, "neighbours_A": {"Cu": [2.6, 2.6, 2.76, 2.82], "Al": [2.73, 2.77, 2.87, 3.1]}, "next_atom_beyond_those_A": 3.26, "Voronoi_volume_A3": 19.5, "from_the_nearest_Al_site_A": 1.19}, "emptiest_Al_site_before_it_was_emptied": {"height_A": 2.4, "neighbours_A": {"Cu": [2.54, 2.55, 2.59, 2.69, 2.83], "Al": [2.84, 2.84, 2.86, 2.88, 3.04, 3.04, 3.06, 3.11, 3.18, 3.22]}, "next_atom_beyond_those_A": 4.21, "Voronoi_volume_A3": 15.4}, "nearest_atom_to_that_site_now_A": 1.87, "In_to_that_A": 1.87, "host_atoms_well_off_their_sites": 1, "over_the_lowest_form_eV": {"r²SCAN": 0.66}}, {"form": "E", "In": {"height_A": 2.03, "neighbours_A": {"Cu": [2.55, 2.62, 2.71, 2.84], "Al": [2.79, 2.88, 2.96, 2.99, 3.01]}, "next_atom_beyond_those_A": 3.24, "Voronoi_volume_A3": 18.1, "from_the_nearest_Al_site_A": 0.42}, "emptiest_Al_site_before_it_was_emptied": {"height_A": 0.68, "neighbours_A": {"Cu": [2.44, 2.46, 2.56, 2.62, 2.66], "Al": [2.67, 2.74, 2.75, 2.76, 2.82, 3.07]}, "next_atom_beyond_those_A": 3.5, "Voronoi_volume_A3": 14.5}, "nearest_atom_to_that_site_now_A": 2.39, "In_to_that_A": 2.39, "over_the_lowest_form_eV": {"r²SCAN": 0.74}}, {"form": "F", "In": {"height_A": 0.02, "neighbours_A": {"Cu": [2.56, 2.58, 2.76], "Al": [2.72, 2.8, 2.93, 2.95, 2.98, 3.04, 3.13]}, "next_atom_beyond_those_A": 3.53, "Voronoi_volume_A3": 17.9, "from_the_nearest_Al_site_A": 0.42}, "emptiest_Al_site_before_it_was_emptied": {"height_A": 1.06, "neighbours_A": {"Cu": [2.47, 2.58, 2.59], "Al": [2.76, 2.78, 2.88, 2.92, 3.0, 3.03, 3.06, 3.11, 3.13, 3.15]}, "next_atom_beyond_those_A": 3.18, "Voronoi_volume_A3": 15.9}, "nearest_atom_to_that_site_now_A": 2.47, "In_to_that_A": 2.86, "over_the_lowest_form_eV": {"r²SCAN": 0.8}}, {"form": "G", "In": {"height_A": 0.7, "neighbours_A": {"Cu": [2.57, 2.69, 2.85, 2.87, 3.27], "Al": [2.82, 2.88, 2.94, 3.04, 3.13, 3.13, 3.26]}, "next_atom_beyond_those_A": 3.3, "Voronoi_volume_A3": 18.5, "from_the_nearest_Al_site_A": 0.41}, "emptiest_Al_site_before_it_was_emptied": {"height_A": 1.04, "neighbours_A": {"Cu": [2.47, 2.62, 2.85], "Al": [2.66, 2.86, 2.87, 2.99, 3.03, 3.05, 3.15]}, "next_atom_beyond_those_A": 3.31, "Voronoi_volume_A3": 17.6}, "nearest_atom_to_that_site_now_A": 2.5, "In_to_that_A": 2.64, "over_the_lowest_form_eV": {"r²SCAN": 0.88}}, {"form": "H", "In": {"height_A": 2.16, "neighbours_A": {"Cu": [2.53, 2.56, 2.59, 2.71], "Al": [2.76, 2.82, 2.86, 2.97, 2.99, 3.0, 3.16, 3.17, 3.29]}, "next_atom_beyond_those_A": 3.85, "Voronoi_volume_A3": 16.0, "from_the_nearest_Al_site_A": 0.06}, "emptiest_Al_site_before_it_was_emptied": {"height_A": 0.87, "neighbours_A": {"Cu": [2.53, 2.63, 2.69, 2.94, 3.1], "Al": [2.74, 2.81, 2.82, 2.86, 2.99, 3.01, 3.14, 3.18]}, "next_atom_beyond_those_A": 3.28, "Voronoi_volume_A3": 16.0}, "nearest_atom_to_that_site_now_A": 2.56, "In_to_that_A": 3.35, "over_the_lowest_form_eV": {"r²SCAN": 1.06}}, {"form": "I", "In": {"height_A": 1.61, "neighbours_A": {"Cu": [2.51, 2.72, 2.8], "Al": [2.66, 2.8, 2.86, 2.92, 3.02, 3.12, 3.15]}, "next_atom_beyond_those_A": 3.33, "Voronoi_volume_A3": 18.7, "from_the_nearest_Al_site_A": 0.22}, "emptiest_Al_site_before_it_was_emptied": {"height_A": 1.04, "neighbours_A": {"Cu": [2.47, 2.62, 2.85], "Al": [2.66, 2.86, 2.87, 2.99, 3.03, 3.05, 3.15]}, "next_atom_beyond_those_A": 3.31, "Voronoi_volume_A3": 17.6}, "nearest_atom_to_that_site_now_A": 2.48, "In_to_that_A": 2.95, "over_the_lowest_form_eV": {"r²SCAN": 1.11}}], "main_hops": [{"hop": 1, "between_forms": ["C", "G"], "atoms_that_move_A": [["Al", 2.74], ["In", 2.24], ["Cu", 0.94]], "In_at_the_top": {"height_A": 0.76, "neighbours_A": {"Cu": [2.64, 2.71, 2.74, 2.98, 3.44], "Al": [2.82, 2.83, 2.95, 2.99, 3.02, 3.13, 3.3, 3.34, 3.34, 3.42]}, "next_atom_beyond_those_A": 4.1, "Voronoi_volume_A3": 17.9}, "top_over_its_two_ends_eV": {"r²SCAN": [0.6, 0.36]}, "top_over_the_lowest_form_eV": {"r²SCAN": 1.24}}, {"hop": 2, "between_forms": ["one that isn't listed", "one that isn't listed"], "atoms_that_move_A": [["Al", 2.72]], "Al_at_the_top": {"height_A": 0.62, "neighbours_A": {"Cu": [2.47, 3.17], "Al": [2.6, 2.78, 2.9, 2.92, 3.06], "In": [2.76]}, "next_atom_beyond_those_A": 3.35, "Voronoi_volume_A3": 19.6}, "top_over_the_lowest_form_eV": {"r²SCAN": 1.3}}, {"hop": 3, "between_forms": ["I", "B"], "atoms_that_move_A": [["In", 2.74]], "In_at_the_top": {"height_A": 0.88, "neighbours_A": {"Cu": [2.47, 3.14], "Al": [2.61, 2.7, 2.89, 3.01, 3.05]}, "next_atom_beyond_those_A": 3.2, "Voronoi_volume_A3": 20.8}, "top_over_its_two_ends_eV": {"r²SCAN": [0.2, 0.8]}, "top_over_the_lowest_form_eV": {"r²SCAN": 1.31}}, {"hop": 4, "between_forms": ["G", "one that isn't listed"], "atoms_that_move_A": [["Al", 2.78]], "Al_at_the_top": {"height_A": 0.63, "neighbours_A": {"Cu": [2.38, 2.44, 2.57], "Al": [2.52, 2.64], "In": [2.82]}, "next_atom_beyond_those_A": 3.07, "Voronoi_volume_A3": 18.4}, "top_over_the_lowest_form_eV": {"r²SCAN": 1.32}}, {"hop": 5, "between_forms": ["one that isn't listed", "one that isn't listed"], "atoms_that_move_A": [["Al", 2.51], ["Cu", 0.81]], "Al_at_the_top": {"height_A": 1.77, "neighbours_A": {"Cu": [2.38, 2.41]}, "next_atom_beyond_those_A": 2.68, "Voronoi_volume_A3": 19.1}, "top_over_the_lowest_form_eV": {"r²SCAN": 1.33}}, {"hop": 6, "between_forms": ["D", "F"], "atoms_that_move_A": [["Al", 2.88]], "Al_at_the_top": {"height_A": 2.0, "neighbours_A": {"Cu": [2.38, 2.42], "Al": [2.57, 2.6], "In": [2.81]}, "next_atom_beyond_those_A": 3.04, "Voronoi_volume_A3": 18.5}, "top_over_its_two_ends_eV": {"r²SCAN": [0.7, 0.56]}, "top_over_the_lowest_form_eV": {"r²SCAN": 1.36}}, {"hop": 7, "between_forms": ["one that isn't listed", "one that isn't listed"], "atoms_that_move_A": [["Al", 2.59], ["Al", 2.18]], "Al_at_the_top": {"height_A": 1.69, "neighbours_A": {"Cu": [2.44, 2.55, 2.57], "Al": [2.7, 2.74, 2.84, 2.86], "In": [2.78]}, "next_atom_beyond_those_A": 3.56, "Voronoi_volume_A3": 18.1}, "top_over_the_lowest_form_eV": {"r²SCAN": 1.37}}, {"hop": 8, "between_forms": ["one that isn't listed", "I"], "atoms_that_move_A": [["Al", 2.67], ["Cu", 0.97]], "Al_at_the_top": {"height_A": 0.65, "neighbours_A": {"Cu": [2.46, 2.76], "Al": [2.56, 2.78, 2.78], "In": [2.78]}, "next_atom_beyond_those_A": 3.14, "Voronoi_volume_A3": 20.2}, "top_over_the_lowest_form_eV": {"r²SCAN": 1.4}}, {"hop": 9, "between_forms": ["E", "H"], "atoms_that_move_A": [["Al", 2.26]], "Al_at_the_top": {"height_A": 0.09, "neighbours_A": {"Cu": [2.31, 2.48, 2.49, 2.51], "In": [2.69], "Al": [2.82]}, "next_atom_beyond_those_A": 3.27, "Voronoi_volume_A3": 18.3}, "top_over_its_two_ends_eV": {"r²SCAN": [0.69, 0.38]}, "top_over_the_lowest_form_eV": {"r²SCAN": 1.43}}, {"hop": 10, "between_forms": ["one that isn't listed", "one that isn't listed"], "atoms_that_move_A": [["Al", 2.54], ["Cu", 1.25]], "Al_at_the_top": {"height_A": 1.6, "neighbours_A": {"Cu": [2.36, 2.36]}, "next_atom_beyond_those_A": 2.61, "Voronoi_volume_A3": 16.8}, "top_over_the_lowest_form_eV": {"r²SCAN": 1.43}}], "lowest_route_along_[1-10]": {"hops_in_a_repeat": 25, "repeat_A": {"[1-10]": 8.49, "[11-1]": 4.88}, "highest_hop": 10, "migration_barrier_eV": {"r²SCAN": 1.43, "PBEsol": 1.34, "RPBE": 1.32}}, "lowest_route_along_[11-1]": {"hops_in_a_repeat": 11, "repeat_A": {"[1-10]": 0.0, "[11-1]": 9.75}, "highest_hop": 6, "migration_barrier_eV": {"r²SCAN": 1.36, "PBEsol": 1.34, "RPBE": 1.26}}}], "result": {"in the perfect crystal": {"migration_barrier_eV": {"r²SCAN": 0.88, "PBEsol": 0.89, "RPBE": 0.84}}, "along [1-10]": {"migration_barrier_eV": {"r²SCAN": 1.43, "PBEsol": 1.34, "RPBE": 1.32}}, "along [11-1]": {"migration_barrier_eV": {"r²SCAN": 1.36, "PBEsol": 1.34, "RPBE": 1.26}}, "segregation_energy_eV_negative_if_bound": {"r²SCAN": -1.05, "PBEsol": -1.1, "RPBE": -0.99}, "easiest_top_over_the_lowest_state_in_the_perfect_crystal_eV": {"r²SCAN": 0.31, "PBEsol": 0.24, "RPBE": 0.27}, "easiest_direction_less_the_perfect_crystal_eV": {"r²SCAN": 0.48, "PBEsol": 0.45, "RPBE": 0.42}, "agreement": "The methods agree on the sign. In r²SCAN, PBEsol and RPBE the migration barrier is higher along the boundary. They span 0.06 eV, or 12% of the largest.", "with_the_segregation_energy_counted": {"about": "That difference plus the segregation energy is the change in the activation energy of the flux that this defect carries, while it's dilute and in equilibrium with the perfect crystal. A strongly bound one soon fills its sites, and then gains less. Another defect may carry more.", "easiest_direction_less_the_perfect_crystal_eV": {"r²SCAN": -0.57, "PBEsol": -0.65, "RPBE": -0.57}, "agreement": "The methods agree on the sign. In r²SCAN, PBEsol and RPBE that flux has a lower activation energy along the boundary. They span 0.08 eV, or 12% of the largest."}, "log10_rates": {"about": "The common logarithm of (kT/h) exp(−E/kT), per second, with that migration barrier as E. The prefactor is assumed, and entropies and correlation are left out, so it may be off by a few powers of ten. It's for a defect that is already there.", "at_100_C": {"easiest direction": {"r²SCAN": -5.5, "PBEsol": -5.2, "RPBE": -4.1, "spread": 1.4}, "perfect crystal": {"r²SCAN": 1.0, "PBEsol": 0.9, "RPBE": 1.5, "spread": 0.6}}, "at_400_C": {"easiest direction": {"r²SCAN": 3.0, "PBEsol": 3.1, "RPBE": 3.7, "spread": 0.7}, "perfect crystal": {"r²SCAN": 6.6, "PBEsol": 6.5, "RPBE": 6.9, "spread": 0.4}}}}, "structures": {"of": "In in place of Al, with one Al vacancy, at the boundary, relaxed in r²SCAN", "cell_A": [[8.4873, 4.8752, 0.0], [0.0, 9.7504, 0.0], [0.0, 0.0, 24.1337]], "boundary_at_z_A": 12.07, "symbols": "Cu Cu Cu Cu Cu Cu Cu Cu Cu Cu Cu Al Al Al Al Al Al Al Al Al Al Al Al Al Al Al Cu Cu Cu Cu Cu Cu Cu Cu Cu Cu Cu Cu Cu Cu Cu Cu Cu Cu Cu Cu Cu Cu Cu Cu Cu Cu Cu Cu Cu Cu Cu Cu Cu Cu Cu Al Al Al Al Al Al Al Al Al Al Al Al Al Al Al Al Al Al Al Al Al Al Al Al Al Al Al Al Al Al Al Al Al Al Al Al Al Al Al Al Al Al Al Al Al Al Al Al Al Al Al Al Al Al Al Al Al Al Al Al Al Al Al Al Al Al Al Al Al Al Al Al Al Al Al In", "lowest_form_A": [[2.21, 10.49, 0.03], [5.4, 8.66, 0.21], [7.33, 7.24, 1.54], [7.44, 12.09, 1.56], [3.24, 7.19, 1.64], [3.24, 2.31, 1.65], [5.28, 12.27, 22.18], [5.28, 7.36, 22.19], [1.08, 7.25, 22.24], [1.07, 2.35, 22.29], [2.49, 5.52, 24.07], [5.26, 6.21, 0.24], [5.37, 11.35, 0.3], [1.02, 3.48, 0.87], [1.04, 8.43, 1.06], [6.68, 4.68, 1.79], [3.84, 9.62, 1.83], [6.82, 9.65, 1.85], [3.94, 4.65, 1.85], [4.6, 9.84, 22.17], [7.44, 8.48, 22.81], [7.35, 13.24, 23.09], [3.24, 3.05, 23.46], [3.14, 7.98, 23.46], [8.26, 5.86, 23.91], [8.46, 10.73, 23.94], [7.45, 6.04, 3.75], [7.49, 10.93, 3.8], [3.23, 6.01, 3.81], [3.22, 10.9, 3.83], [7.47, 4.85, 5.86], [7.47, 9.73, 5.87], [3.22, 9.71, 5.9], [3.22, 4.82, 5.9], [7.47, 13.42, 7.97], [7.49, 8.51, 7.94], [3.21, 8.51, 7.98], [3.22, 3.63, 7.98], [3.29, 2.44, 10.1], [3.17, 7.29, 10.11], [7.39, 7.37, 10.12], [7.49, 12.22, 10.15], [5.88, 9.19, 11.96], [7.11, 3.71, 12.29], [3.2, 6.01, 12.39], [1.07, 7.44, 13.54], [1.03, 2.53, 13.64], [5.22, 7.41, 13.66], [5.25, 12.28, 13.72], [1.05, 8.55, 15.84], [1.01, 3.71, 15.84], [5.25, 8.57, 15.87], [5.23, 3.75, 15.87], [1.01, 9.78, 17.93], [1.01, 4.9, 17.93], [5.25, 4.92, 17.97], [5.25, 9.8, 17.97], [1.01, 1.23, 20.02], [1.0, 6.1, 20.01], [5.26, 6.14, 20.05], [5.26, 11.0, 20.07], [1.13, 5.89, 2.4], [1.08, 1.11, 2.41], [5.34, 12.13, 3.08], [5.32, 7.3, 3.09], [8.25, 13.33, 3.78], [8.24, 8.43, 3.79], [2.42, 3.54, 3.83], [2.44, 8.41, 3.83], [5.35, 4.74, 4.47], [5.35, 9.62, 4.47], [1.09, 1.23, 5.22], [1.11, 6.11, 5.22], [6.71, 7.28, 5.87], [6.71, 12.17, 5.88], [3.99, 7.27, 5.9], [3.99, 2.39, 5.9], [1.1, 8.46, 6.55], [1.1, 3.57, 6.54], [5.36, 4.92, 7.3], [5.34, 9.79, 7.3], [8.29, 11.02, 7.94], [8.23, 6.11, 7.97], [2.44, 10.97, 7.99], [2.46, 6.08, 7.98], [5.34, 7.25, 8.58], [5.37, 12.15, 8.61], [1.08, 8.56, 9.39], [1.11, 3.78, 9.37], [6.77, 9.87, 9.83], [6.77, 4.88, 10.08], [3.99, 9.74, 9.99], [3.9, 4.85, 10.08], [1.06, 6.2, 10.98], [5.34, 11.73, 11.36], [5.33, 6.77, 11.31], [-0.06, 3.86, 11.86], [3.16, 8.46, 12.27], [3.12, 3.33, 12.38], [7.42, 11.06, 13.05], [7.45, 6.13, 13.08], [1.76, 9.92, 13.9], [5.01, 4.93, 13.62], [1.53, 5.0, 13.81], [4.53, 9.96, 13.94], [7.34, 8.66, 14.46], [7.42, 13.51, 14.64], [3.13, 2.47, 15.15], [3.13, 7.29, 15.08], [0.22, 1.3, 15.86], [0.24, 6.18, 15.85], [6.04, 11.07, 15.9], [6.01, 6.18, 15.86], [3.13, 9.86, 16.52], [3.13, 5.01, 16.52], [7.38, 13.39, 17.34], [7.37, 8.53, 17.28], [1.78, 7.33, 17.94], [1.78, 2.46, 17.93], [4.48, 7.36, 17.96], [4.49, 12.24, 17.96], [7.38, 6.18, 18.59], [7.38, 11.04, 18.6], [3.13, 9.72, 19.36], [3.13, 4.85, 19.36], [0.2, 3.6, 19.99], [0.22, 8.49, 20.01], [6.04, 3.67, 20.06], [6.03, 8.56, 20.06], [3.13, 7.38, 20.69], [3.13, 2.5, 20.69], [7.38, 5.95, 21.38], [7.39, 10.93, 21.4], [1.72, 4.75, 21.91], [1.76, 9.66, 21.92], [4.54, 4.93, 22.08], [1.18, 10.87, 11.08]], "top_of_the_easiest_route_A": [[2.21, 10.49, 0.03], [5.4, 8.66, 0.21], [7.33, 7.24, 1.54], [7.44, 12.09, 1.56], [3.24, 7.19, 1.64], [3.24, 2.31, 1.65], [5.28, 12.27, 22.18], [5.28, 7.36, 22.19], [1.08, 7.25, 22.24], [1.07, 2.35, 22.29], [2.49, 5.52, 24.07], [5.26, 6.21, 0.24], [5.37, 11.35, 0.3], [1.02, 3.48, 0.87], [1.04, 8.43, 1.06], [6.68, 4.68, 1.79], [3.84, 9.62, 1.83], [6.82, 9.65, 1.85], [3.94, 4.65, 1.85], [4.6, 9.84, 22.17], [7.44, 8.48, 22.81], [7.35, 13.24, 23.09], [3.24, 3.05, 23.46], [3.14, 7.98, 23.46], [8.26, 5.86, 23.91], [8.46, 10.73, 23.94], [7.46, 6.04, 3.74], [7.5, 10.94, 3.79], [3.24, 6.01, 3.81], [3.23, 10.91, 3.82], [7.48, 4.85, 5.85], [7.48, 9.73, 5.85], [3.23, 9.71, 5.88], [3.24, 4.83, 5.91], [7.49, 13.39, 7.95], [7.5, 8.54, 7.92], [3.23, 8.49, 7.96], [3.23, 3.65, 8.0], [3.19, 2.42, 10.11], [3.35, 7.29, 10.13], [7.44, 7.36, 10.08], [7.44, 12.24, 10.22], [5.43, 8.9, 11.58], [6.3, 4.02, 12.08], [3.16, 5.99, 12.31], [1.17, 7.41, 13.65], [1.14, 2.55, 13.66], [4.96, 7.48, 13.64], [5.26, 12.29, 13.74], [1.0, 8.6, 15.83], [1.01, 3.68, 15.87], [5.27, 8.57, 15.82], [5.28, 3.71, 15.91], [1.02, 9.77, 17.96], [1.01, 4.89, 17.94], [5.24, 4.88, 18.02], [5.26, 9.78, 17.95], [1.0, 1.23, 20.03], [1.0, 6.1, 20.02], [5.25, 6.14, 20.06], [5.26, 10.99, 20.07], [1.14, 5.88, 2.39], [1.09, 1.11, 2.41], [5.35, 12.13, 3.07], [5.33, 7.3, 3.09], [8.26, 13.33, 3.76], [8.26, 8.43, 3.78], [2.42, 3.54, 3.83], [2.44, 8.41, 3.82], [5.36, 4.74, 4.46], [5.36, 9.62, 4.45], [1.1, 1.24, 5.21], [1.12, 6.11, 5.22], [6.72, 7.29, 5.85], [6.72, 12.17, 5.87], [4.01, 7.26, 5.89], [4.01, 2.4, 5.89], [1.11, 8.45, 6.52], [1.12, 3.59, 6.53], [5.37, 4.92, 7.29], [5.35, 9.8, 7.26], [8.31, 11.02, 7.93], [8.27, 6.14, 7.91], [2.42, 10.99, 7.93], [2.48, 6.1, 8.0], [5.38, 7.26, 8.62], [5.35, 12.16, 8.63], [1.13, 8.65, 9.31], [1.09, 3.77, 9.39], [6.68, 9.89, 9.75], [6.85, 4.95, 9.88], [3.81, 9.79, 9.93], [3.9, 4.82, 10.1], [1.13, 6.22, 10.82], [1.15, 1.5, 11.18], [5.23, 11.51, 11.4], [5.56, 6.43, 11.55], [0.23, 8.84, 11.86], [3.03, 8.45, 12.25], [3.16, 3.31, 12.38], [7.47, 11.4, 12.94], [7.27, 7.09, 14.07], [1.8, 9.99, 13.9], [4.74, 5.01, 13.89], [1.76, 4.99, 13.99], [4.56, 9.94, 13.83], [7.4, 13.8, 14.45], [3.18, 2.48, 15.16], [3.1, 7.31, 15.26], [0.3, 1.29, 15.97], [0.23, 6.19, 15.84], [6.06, 11.04, 15.86], [5.96, 6.16, 16.07], [3.14, 9.86, 16.54], [3.14, 4.96, 16.58], [7.39, 13.37, 17.29], [7.36, 8.52, 17.22], [1.73, 7.33, 17.93], [1.82, 2.47, 17.98], [4.43, 7.38, 17.99], [4.52, 12.21, 17.96], [7.38, 6.19, 18.62], [7.38, 11.02, 18.6], [3.14, 9.72, 19.37], [3.12, 4.84, 19.4], [0.2, 3.61, 20.0], [0.21, 8.49, 20.02], [6.04, 3.66, 20.07], [6.03, 8.55, 20.06], [3.13, 7.38, 20.69], [3.13, 2.48, 20.7], [7.38, 5.94, 21.39], [7.39, 10.93, 21.4], [1.72, 4.74, 21.92], [1.75, 9.65, 21.93], [4.54, 4.93, 22.08], [-0.34, 4.0, 12.09]]}, "run_times": ["search for forms and paths on the learned potential PET-MAD (137 atoms): 4,773 s on 16 vCPUs (Intel Xeon).", "r²SCAN relaxations of forms, paths and saddles in the DFT code, 19 runs (137 atoms): 16 to 115 s each on one H100.", "force constants on the learned potential PET-MAD, from which DFT's optimiser starts, 15 runs (137 atoms): 30 to 306 s each on 8 vCPUs (AMD EPYC, Intel Xeon).", "search for forms and paths on the learned potential PET-MAD, 14 runs (95 to 137 atoms): 3 to 537 s each on 8 vCPUs (AMD EPYC, Intel Xeon).", "r²SCAN single point, with a search for lower electronic states, in the DFT code, 19 runs (137 atoms): 29 to 39 s each on one H100.", "PBEsol stresses of the perfect crystal, for its lattice, in the DFT code (6 atoms): 51 s on 16 vCPUs (AMD EPYC).", "PBEsol single point, with a search for lower electronic states, in the DFT code, 5 runs (137 atoms): 15 to 17 s each on one H100.", "RPBE stresses of the perfect crystal, for its lattice, in the DFT code (6 atoms): 49 s on 16 vCPUs (AMD EPYC).", "RPBE single point, with a search for lower electronic states, in the DFT code, 6 runs (137 to 138 atoms): 15 to 23 s each on one H100.", "r²SCAN single point, with a search for lower electronic states, in the DFT code (138 atoms): 25 s on one H200.", "PBEsol single point, with a search for lower electronic states, in the DFT code (138 atoms): 15 s on one H200.", "r²SCAN relaxations of forms, paths and saddles in the DFT code, 8 runs (95 atoms): 74 to 468 s each on 8 vCPUs (AMD EPYC 9755).", "r²SCAN single point, with a search for lower electronic states, in the DFT code, 6 runs (95 to 96 atoms): 247 to 479 s each on 8 vCPUs (AMD EPYC, AMD EPYC 9755).", "PBEsol single point, with a search for lower electronic states, in the DFT code, 4 runs (95 to 96 atoms): 120 to 213 s each on 8 vCPUs (AMD EPYC, AMD EPYC 9755).", "RPBE single point, with a search for lower electronic states, in the DFT code, 4 runs (95 to 96 atoms): 129 to 207 s each on 8 vCPUs (AMD EPYC, AMD EPYC 9755)."]}